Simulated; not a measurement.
{"formula": "Na2Y2ZrSe6", "space_group": "C2/m", "property": "effective masses", "method": {"name": "r²SCAN+rVV10 without spin–orbit coupling or phonons, as the bare bands' conductivity masses, averaged over each edge's carriers at 300 K", "program": "The DFT code and BoltzTraP2 26.3.1", "known_error": "In our tests against HSE06 with spin–orbit coupling, r²SCAN's mean masses were 8% off for the electrons of 12 semiconductors and 13% off for the holes of nine, which were mostly too light."}, "notes": ["A carrier's mass is the harmonic mean over directions.", "The distance to the next band is the least at one k-point, among the states within 0.1 eV of the edge.", "Coordinates of k are in the reciprocal axes of the conventional cell.", "The remaining notes are on the crystal's structure and ground state.", "The gap in r²SCAN+rVV10 is typically 20 to 30% too narrow, by our tests."], "structure": {"cell": {"a": 6.994, "b": 12.012, "c": 7.269, "beta": 108.92}, "sites": [["Na", "4g", 0, 0.1704, 0], ["Y", "4h", 0, 0.3336, 0.5], ["Zr", "2c", 0, 0, 0.5], ["Se", "4i", 0.2401, 0, 0.2726], ["Se", "8j", 0.2372, 0.1591, 0.729]], "relaxed_in": "r²SCAN+rVV10", "starting_structure": "a calculated one from the Alexandria database"}, "values": {"electron_mass_mₑ": 0.66, "electron_masses_by_direction_mₑ": {"along b": 0.55, "at 3° from a": 0.58, "at 3° from the normal to the ab plane": 1.0}, "electron_density_of_states_mass_mₑ": 1.5, "effective_density_of_conduction_states_at_300_K_per_cm3": 4.8e+19, "conduction_bottom_at": "zone-boundary point k = (0, 1, 0)", "distance_to_the_next_conduction_band_eV": 0.23, "hole_mass_mₑ": 0.65, "hole_masses_by_direction_mₑ": {"along b": 0.43, "along a": 0.49, "normal to the ab plane": 4.8}, "hole_density_of_states_mass_mₑ": 1.2, "effective_density_of_valence_states_at_300_K_per_cm3": 3.5e+19, "valence_top_at": "Γ", "distance_to_the_next_valence_band_eV": 0.0}, "ground_state": {"method": "r²SCAN+rVV10", "program": "dft", "energy_above_hull_meV_per_atom": 24, "magnetic_order": "none"}, "run_times": {"this_property": ["r²SCAN+rVV10 single point with band energies, 6 runs (11 atoms, 32 k-points): from 7 s (bands at 63 k-points) to 37 s (bands at 320 k-points) on 16 vCPUs, summing to 1.8 min.", "BoltzTraP2, band interpolation and Boltzmann transport (11 atoms, 6 bands, 683 irreducible k-points): 25 s on 4 vCPUs (AMD EPYC).", "Together these used 31 vCPU-minutes."]}}